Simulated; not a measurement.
{"formula": "Mg14ZnCoO16", "space_group": "Pmmm", "property": "altermagnetism and spin splitting", "method": {"name": "r²SCAN+U (U = 2.3 eV on Co)", "program": "dft", "known_error": "Its classing of a given order agreed with a second analysis for all 137 antiferromagnets in our tests, so it is as sure as the calculated order and structure."}, "notes": ["The remaining notes are on the crystal's structure and ground state.", "In our tests on oxides, the gap in r²SCAN with a U missed measured ones by 0.5 eV on average, and was about as often too wide as too narrow.", "r²SCAN+U can choose the wrong magnetic order, or give one to a crystal that really has none."], "values": {"is_altermagnet": false, "largest_spin_moment_within_a_sphere_μB": 2.58}, "structure": {"cell": {"a": 4.212, "b": 8.425, "c": 8.428}, "sites": [["Mg", "1a", 0, 0, 0], ["Mg", "1e", 0, 0.5, 0], ["Mg", "2o", 0.5, 0.25, 0], ["Mg", "2p", 0.5, 0.25, 0.5], ["Mg", "2s", 0.5, 0, 0.2502], ["Mg", "2t", 0.5, 0.5, 0.2503], ["Mg", "4u", 0, 0.2501, 0.2502], ["Zn", "1c", 0, 0, 0.5], ["Co", "1g", 0, 0.5, 0.5], ["O", "1b", 0.5, 0, 0], ["O", "1d", 0.5, 0, 0.5], ["O", "1f", 0.5, 0.5, 0], ["O", "1h", 0.5, 0.5, 0.5], ["O", "2m", 0, 0.25, 0], ["O", "2n", 0, 0.2499, 0.5], ["O", "2q", 0, 0, 0.2467], ["O", "2r", 0, 0.5, 0.2467], ["O", "4v", 0.5, 0.25, 0.2508]], "relaxed_in": "r²SCAN+U (U = 2.3 eV on Co)", "starting_structure": "a calculated one from the Materials Project"}, "ground_state": {"method": "r²SCAN+U", "program": "dft", "energy_above_hull_meV_per_atom": 6, "magnetic_order": "antiferromagnetic"}, "notes_on_the_results": {"notes": ["In the calculated order, spins are opposed in all of the Co–Co pairs at 4.21 Å. The real crystal's pattern can be another.", "It isn't an altermagnet, since a translation takes one spin's atoms to the other's, which makes the two spins' bands the same at every k-point. None of the orders that were searched is one."]}}